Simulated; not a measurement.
{"formula": "Sr5Ge2N6", "space_group": "C2/c", "property": "point defect", "of": {"defect": "N vacancy", "site": ["N", "8f", 0.2169, 0.0744, 0.4364]}, "method": {"name": "r²SCAN supercell at one k-point, searched from several starting structures in PBEsol, corrected for its size, and set against HSE06's band edges", "program": "VASP 6.6.1, with our DFT code for the band edges and the permittivity, and pydefect 0.10.1 for the correction", "known_error": "Seven anion vacancies' levels were 0.6 eV from measured ones on average; formation energies were 0.5 eV off for Schottky and Frenkel pairs, nearly all in halides, and a like calculation of neutral oxygen vacancies was 0.8 eV off."}, "notes": ["The remaining notes are on the crystal's structure and ground state.", "The gap in r²SCAN is typically 20 to 30% too narrow, by our tests."], "caution": "Some of these results are doubtful; see the notes after them.", "structure": {"cell": {"a": 10.381, "b": 6.556, "c": 13.561, "beta": 100.17}, "sites": [["Sr", "4e", 0, 0.1215, 0.25], ["Sr", "8f", 0.0581, 0.2344, 0.9968], ["Sr", "8f", 0.1553, 0.4122, 0.7155], ["Ge", "8f", 0.223, 0.3746, 0.4239], ["N", "8f", 0.0564, 0.4613, 0.373], ["N", "8f", 0.1484, 0.0435, 0.6483], ["N", "8f", 0.2169, 0.0744, 0.4364]], "relaxed_in": "r²SCAN", "starting_structure": "a calculated one from the Materials Project"}, "values": {"host_band_gap_eV": 2.51, "stable_charges": [3, 2, 1, 0], "transition_levels": [{"charges": "+3/+2", "above_valence_band_eV": 0.53, "below_conduction_band_eV": 1.98}, {"charges": "+2/+1", "above_valence_band_eV": 0.77, "below_conduction_band_eV": 1.74}, {"charges": "+1/0", "above_valence_band_eV": 1.98, "below_conduction_band_eV": 0.53}], "formation_energy_with_fermi_level_at_valence_band_top_eV": {"+3": -2.22, "+2": -1.69, "+1": -0.92, "0": 1.06, "-1": 4.05}, "formation_energy_with_fermi_level_in_mid_gap_eV": 0.33, "growth_for_these_energies": {"chemical_potentials_from_elements_at_0_K_eV": {"N": -0.76}, "in_equilibrium_with": ["solid Sr₂GeN₂ from the Materials Project", "solid Sr₃GeN₃ from OQMD"]}, "unpaired_electrons": {"+3": 0, "+2": 1, "+1": 0, "0": 1}, "capture_of_a_carrier": {"charge_before": 2, "captures": "electron", "zero_phonon_line_eV": 1.74, "relaxation_energy_eV": 0.66, "mean_phonon_energy_meV": 49, "huang_rhys_factor": 13.4, "classical_barrier_to_nonradiative_capture_eV": 0.44, "emission_peak_if_radiative_eV": 1.08, "emission_width_at_300_K_eV": 0.49}}, "ground_state": {"method": "r²SCAN", "program": "our DFT code", "energy_above_hull_meV_per_atom": 0, "magnetic_order": "none"}, "notes_on_the_results": {"notes": ["Charges from +3 to −1 were calculated, in a supercell of 78 atoms whose images lie 10.4 Å apart. There, at one mean-value k-point, away from Γ, VASP relaxed 13 defect structures with PBEsol, and then, with r²SCAN, the best at each charge that the defect held. A relaxation stops, often at its first step in the second functional, once it is predicted to gain under 4 meV more in the first or 8 meV in the second, and that gain is counted. One that runs out of steps may have up to 50 meV left. The size correction (after Kumagai and Oba) uses a static permittivity of 17 to 37 by axis. Of three sites it is on the one that is lowest at a charge of +3, by 0.31 and 0.76 eV in PBEsol. Its other charges were started only there, and on another site its levels may differ.", "Aligned by the mean electrostatic potential, HSE06's valence-band top lies 0.54 eV below r²SCAN's, and its conduction-band bottom 0.09 eV above r²SCAN's, whose gap is 1.87 eV with the supercell's settings. Unless it is said below, a deep level stays put while those edges move, so its depth changes by that edge's shift.", "No negative state was found to be stable in the gap (though the crossing (0/−1) lies only 0.49 eV inside the conduction band).", "At a charge of +3, its 2 nearest Ge (at first 1.92 to 1.98 Å away) move about 0.25 Å outwards. At a charge of +2, with one unpaired electron and 75% of the atoms' spin on four N and one Ge, its 2 nearest Ge (at first 1.92 to 1.98 Å away) move about 0.1 Å outwards. At a charge of +1, its 2 nearest Ge (at first 1.92 to 1.98 Å away) move by under 0.05 Å on average. At a charge of 0, with one unpaired electron and 56% of the atoms' spin on one N and two Ge, its 2 nearest Ge (at first 1.92 to 1.98 Å away) move by up to 0.2 Å outwards and 0.4 Å inwards.", "By these energies the crystal can't form from N₂ at 1000 K and 1 bar (−1.03 eV for N), so the growth that needs the least of that gas is taken, whether or not it is the best.", "At a charge of +2 the defect can capture an electron from the conduction-band bottom, which frees 1.74 eV. The atoms then move, by 2.7 amu^½ Å in mass-weighted distance, and give 0.66 eV to phonons, so the emission peaks at 1.08 eV. Of that relaxation, 0.26 eV is the correction for the cell's size, mostly for the ions' polarisation beyond it. The motion and its forces are only those within the cell. By the forces that set off that motion, the phonons' mean energy is 49 meV, and so the Huang–Rhys factor is 13. That makes the band 0.42 eV wide at half its height in the cold, and 0.49 eV at 300 K. The two states' parabolas cross 0.44 eV up, which is the classical barrier to capture without light. Any error in HSE06's gap passes into these energies. Stiff modes rule the phonons' mean energy, so the Huang–Rhys factor is a lower bound. In our tests in GaN, this method's emission peaks were 0.15 to 0.9 eV too low.", "With the Fermi level less than 0.92 eV above the valence-band top its energy is below zero, so it would form until it had pushed the Fermi level back.", "The level (+3/+2) lies inside r²SCAN's own valence band, and would leave the gap if it moved with that edge to HSE06's. HSE06 often makes so wide a gap too narrow, by a few tenths of an eV or, in the widest, by over 2 eV, so levels may lie further from one edge or both than is given, and one just inside the true gap may be missed. The edges' error also passes into the formation energies of charged states, and of those with a shallow or localised carrier."]}, "run_times": {"this_property": ["Our DFT code, r²SCAN single point (26 atoms, 24 k-points): 23 s on 4 vCPUs (AMD EPYC).", "Our DFT code, HSE06 single point with band energies (26 atoms, 30 k-points, bands at 3 k-points): 4.0 min on 16 vCPUs (AMD EPYC).", "Our DFT code, r²SCAN single point with band energies (26 atoms, 50 k-points, bands at 4 k-points): 26 s on 16 vCPUs (Intel Xeon).", "Our DFT code, r²SCAN DFPT Γ-point phonons, permittivity and Born charges with their ground state (26 atoms, 32 k-points, further k-points of its own for the field's response): 2.4 min on 16 vCPUs (AMD EPYC).", "Our DFT code, r²SCAN DFPT Γ-point phonons with their ground state (26 atoms, 147 k-points): 4.1 min on 16 vCPUs (AMD EPYC).", "pydefect, finite-size charge corrections, 16 runs: 2 to 5 s each on 4 vCPUs, summing to 45 s.", "Its runs, timed or not, include those on the perfect crystal, and any on an element, but not those behind its hull of competing phases."]}}